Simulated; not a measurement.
{"formula": "Eu2SeBr2", "space_group": "P-3m1", "property": "effective masses", "method": {"name": "r²SCAN+rVV10 without spin–orbit coupling or phonons, as the bare bands' conductivity masses, averaged over each edge's carriers at 300 K", "program": "The DFT code and BoltzTraP2 26.3.1", "known_error": "We have no test on magnets or on bands as narrow as its holes', whose masses depend strongly on the functional, and whose real carriers often hop as small polarons."}, "notes": ["A carrier's mass is the harmonic mean over directions.", "The distance to the next band is the least at one k-point, among the states within 0.1 eV of the edge.", "A density-of-states mass is that of one band with both spins which would hold as many carriers.", "Spin–orbit coupling on its heavy atoms can change the masses markedly.", "Spin–orbit coupling splits a degenerate valence top, and can make the holes' density-of-states mass lighter.", "The moments are held in their order, which a real crystal may have lost at 300 K. Another order, even of nearly the same energy, can halve or double a heavy mass.", "Values are capped at 50 mₑ. A heavier mass is only rough, and the interpolation's noise can make it far too light.", "r²SCAN+rVV10 puts europium's filled 4f states too high, so the holes here may be theirs where a real crystal's aren't.", "The remaining notes are on the crystal's structure and ground state.", "r²SCAN can make the volume of a compound of divalent Eu 5% too small.", "r²SCAN puts europium's filled 4f states too high, so the real gap may be much wider than r²SCAN's.", "r²SCAN+rVV10 can choose the wrong magnetic order, or give one to a crystal that really has none."], "caution": "Some of these results are doubtful; see the notes after them.", "values": {"electron_mass_mₑ": 0.47, "electron_masses_by_direction_mₑ": {"in the ab plane": 0.4, "along c": 0.75}, "electron_density_of_states_mass_mₑ": 0.75, "effective_density_of_conduction_states_at_300_K_per_cm3": 1.6e+19, "conduction_bottom_at": "M", "distance_to_the_next_conduction_band_of_its_spin_eV": 1.89, "distance_to_the_conduction_bottom_of_the_other_spin_eV": 0.5, "hole_mass_mₑ": 7.6, "hole_masses_by_direction_mₑ": {"in the ab plane": 5.2, "along c": "over 50"}, "hole_density_of_states_mass_mₑ": 7.7, "effective_density_of_valence_states_at_300_K_per_cm3": 5.3e+20, "valence_top_at": "Γ", "distance_to_the_next_valence_band_of_its_spin_eV": 0.0, "distance_to_the_valence_top_of_the_other_spin_eV": "over 3"}, "structure": {"cell": {"a": 4.375, "c": 9.696}, "sites": [["Eu", "2d", "1/3", "2/3", 0.1802], ["Se", "1a", 0, 0, 0], ["Br", "2d", "1/3", "2/3", 0.6536]], "relaxed_in": "r²SCAN+rVV10", "starting_structure": "a calculated one, made by putting other elements into a structure from the Materials Project or the Crystallography Open Database and relaxing it with the learned potential PET-OMat"}, "ground_state": {"method": "r²SCAN+rVV10", "program": "dft", "energy_above_hull_meV_per_atom": 44, "magnetic_order": "ferromagnetic", "kind_of_order_is_decided_in_this_method": false}, "notes_on_the_results": {"notes": ["Holes, whose edge lies at Γ: 5.25 mₑ in the ab plane and 74 along c, with a harmonic mean of 7.60. Their density-of-states mass, that of one band with both spins which would hold as many carriers as all their valleys do, is 7.68 mₑ. Three bands of one spin meet at the edge, to within 5 meV. The other spin's edge lies about 3.03 eV lower.", "The gap of these bands, 0.23 eV, is well under HSE06's, 1.89, so their edges may be other states than the real ones, or have other shapes.", "The remaining notes are on the crystal's structure and ground state.", "The crystal's relaxation moved far from the starting structure.", "The magnetic order is undecided, since the lowest states are too close to rank with confidence.", "The gap depends on the order: in r²SCAN+rVV10 and on the same k-points, another state, with opposed spins and no net moment, has a gap that is 0.07 eV wider."]}, "run_times": {"this_property": ["r²SCAN+rVV10 single point with band energies, 6 runs (5 atoms, 300 k-points, spin-polarised): from 9 s (bands at 54 k-points) to 25 s (bands at 151 k-points) on 16 vCPUs (Intel Xeon), summing to 1.8 min.", "r²SCAN+rVV10 single point with band energies (5 atoms, 300 k-points, bands at 1 k-point, spin-polarised): 26 s on 4 vCPUs (Intel Xeon).", "BoltzTraP2, band interpolation and Boltzmann transport (5 atoms, 16 bands, 652 irreducible k-points): 36 s on 4 vCPUs (AMD EPYC).", "Together these used 33 vCPU-minutes."]}}